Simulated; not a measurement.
{"formula": "MgSe", "space_group": "Fm-3m", "property": "spin–orbit splittings at the band edges", "method": {"name": "r²SCAN with spin–orbit coupling", "program": "dft", "known_error": "In our tests on 11 semiconductors with no atom heavier than tellurium, r²SCAN's split-off energies were typically 5% under the measured ones (in Carrier and Wei, arXiv:cond-mat/0403409), while its gaps are usually too narrow, and its spin splittings have had only one test against measurement (Sakano et al., arXiv:1205.3005)."}, "notes": ["The bands, and so the gap, were made self-consistent with spin–orbit coupling, with no atom moved.", "The crystal has an inversion, which with time reversal keeps every level twofold, so no band's spins are split.", "The remaining notes are on the crystal's structure and ground state.", "A real form can lie above another if it is made at high pressure or temperature. DFT can also misrank two forms, as r²SCAN puts rutile above anatase, and hcp Co above bcc.", "The gap in r²SCAN is typically 20 to 30% too narrow, by our tests."], "values": {"r²SCAN_gap_without_the_coupling_eV": 2.47, "r²SCAN_gap_with_the_coupling_eV": 2.34, "valence_top_at": "Γ", "conduction_bottom_at": "X", "valence_split_off_energy_eV": 0.41, "valence_spin_splitting_meV": 0, "valence_spin_splitting_coefficient_α_eV_Å": 0, "conduction_spin_splitting_meV": 0, "conduction_spin_splitting_coefficient_α_eV_Å": 0}, "measured": ["Measured on MgSe (zincblende, F-43m): band gap 4.0 eV.", "Measured on MgSe (zinc blende, F-43m): band gap 4.05 eV (300 K)."], "structure": {"cell": {"a": 5.473}, "sites": [["Mg", "4a", 0, 0, 0], ["Se", "4b", 0.5, 0.5, 0.5]], "relaxed_in": "r²SCAN", "starting_structure": "a measured one from the Crystallography Open Database"}, "ground_state": {"method": "r²SCAN", "program": "dft", "energy_above_hull_meV_per_atom": 11, "magnetic_order": "none"}, "notes_on_the_results": {"notes": ["Without the coupling, the valence edge at Γ is a threefold level. With it, the edge there is fourfold, counting spins, and a twofold level lies 414 meV lower, which is the split-off energy.", "Without the coupling, the conduction edge isn't a threefold level that lies clear of the other bands, so it gets no split-off energy.", "The remaining notes are on the crystal's structure and ground state.", "The crystal lies 11 meV per atom above another structure of this formula, one from the Materials Project in space group P6_3mc."]}, "run_times": {"this_property": ["r²SCAN+SOC single point with band energies (2 atoms, 6×6×6 k-mesh, with a search for the band edges): 6 s on 4 vCPUs (AMD EPYC)."]}}